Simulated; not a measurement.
{"formula": "MnF2", "space_group": "P4_2/mnm", "property": "the electronic and static permittivities, Born charges and optical vibrations at Γ", "method": {"name": "the dielectric response, starting from the crystal as relaxed in PBEsol", "program": "our DFT code", "run_in": "PBEsol", "as_run": ["Our DFT code calculated the response to a field and the vibrations at Γ by perturbation theory in PBEsol, for the relaxed crystal, in its magnetic order."], "by_quantity": ["birefringence: PBEsol, of the electrons alone, at long wavelengths; in size", "refractive index: PBEsol, of the electrons alone, at long wavelengths"], "in_general": "Perturbation theory gives the electronic permittivity and, except in most magnets, the Born charges. Where it can't take the ground state's functional, another stands in. Harmonic vibrations give the ions' part. Against measurements, r²SCAN's electronic permittivity was typically 5% off (HSE06's 2%), at worst 31% high or 66% low, and the top frequency 3%. Across 120 crystals, r²SCAN's static permittivity was typically 4% off below 20, and 21% above. Our DFT code gives the electrons' response and force constants. A repeat uses VASP. Our own scripts take slopes where runs give only forces or Berry phases, impose symmetry and sum rules, find the modes, and apply Gonze and Lee's formulas."}, "notes": ["Our DFT code calculated the response to a field and the vibrations at Γ by perturbation theory in PBEsol, for the relaxed crystal, in its magnetic order."], "structure": {"cell": {"a": 4.854, "c": 3.273}, "sites": [["Mn", "2a", 0, 0, 0], ["F", "4f", 0.3031, 0.3031, 0]], "relaxed_in": "PBEsol", "starting_structure": "a measured one from the Crystallography Open Database"}, "values": {"electronic_permittivity": 3.04, "static_permittivity": 9.3, "refractive_index": 1.744, "birefringence": 0.018, "lowest_optical_vibration_at_Γ_in_cm⁻¹": 58, "highest_vibration_at_Γ_without_the_longitudinal_shift_in_cm⁻¹": 452, "highest_vibration_at_Γ_with_the_longitudinal_shift_in_cm⁻¹": 469}, "notes_on_the_results": {"notes": ["Electronic permittivity ε∞, with the ions held: 3.06 in the plane of a and b and 3.00 along c, with a mean of 3.04. Well below the gap and above the vibrations, the mean gives a refractive index of 1.744, and the birefringence is 0.018, with the lower index for a field along c.", "Born charges in e, as means over directions: Mn +2.46 (principal values +2.14, +2.58 and +2.67), F −1.23 (principal values −1.69, −1.33 and −0.67).", "Static permittivity, with the ions free and the cell held: 9.43 in the plane of a and b and 9.15 along c, with a mean of 9.34. Of the 6.30 that the ions add to the mean, 2.77 comes from the vibration at 148 cm⁻¹ (kinetic energy 75% F and 25% Mn), 2.05 from that at 256 cm⁻¹ (59% F and 41% Mn) and 1.43 from that at 347 cm⁻¹ (83% F and 17% Mn). The polar vibrations' mean frequency, weighted by what each adds and taken over inverse squares, is 192 cm⁻¹.", "Optical vibrations at Γ, without the longitudinal shift, in cm⁻¹: 58, 110, 148* (×2), 212, 213 (×2), 248* (×2), 256*, 301, 303, 347* (×2), 452. Those marked * are infrared-active. The lowest one's kinetic energy is 100% F, and the highest one's 100% F. With the field that a long polar wave brings, the highest frequency in any direction is 469 cm⁻¹, and that vibration's kinetic energy is 71% F and 29% Mn."]}, "run_times": {"this_calculation": ["Our DFT code, PBEsol DFPT Γ-point phonons, permittivity and Born charges with their ground state (6 atoms, 180 k-points, 360-point k-mesh for the field's response in a reduced basis, spin-polarised): 43 s on 16 vCPUs (Intel Xeon)."]}}